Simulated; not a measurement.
{"formula": "VOBr", "space_group": "Pmmn", "property": "band gap", "method": {"name": "HSE06, without phonons or spin–orbit coupling", "program": "dft", "known_error": "In our tests on seven magnetic oxides of Ti or V, HSE06's gap was 0.9 to 2.2 eV wider than the measured one."}, "notes": ["Whether the gap is direct is judged in the zone of the magnetic cell, which is twice as large as the crystal's primitive cell and folds its bands.", "Excitations within a partly filled d shell can absorb light far below this gap.", "The remaining notes are on the crystal's structure and ground state.", "r²SCAN+U+rVV10 can choose the wrong magnetic order, or give one to a crystal that really has none."], "caution": "The crystal's structure or ground state is in some doubt; see the notes after the results.", "structure": {"origin_choice": 2, "cell": {"a": 3.418, "b": 3.759, "c": 8.42}, "sites": [["V", "2a", 0.25, 0.25, 0.1069], ["O", "2b", 0.25, 0.75, 0.0401], ["Br", "2b", 0.25, 0.75, 0.6731]], "relaxed_in": "r²SCAN+U+rVV10 (U = 1 eV on V)", "starting_structure": "a measured one from the Crystallography Open Database"}, "values": {"band_gap_eV": 2.81, "gap_type": "indirect", "least_direct_gap_eV": 2.94, "sizes_of_the_largest_moments_within_atomic_spheres_μB": {"V": 1.53}}, "ground_state": {"method": "r²SCAN+U+rVV10", "program": "dft", "energy_above_hull_meV_per_atom": 0, "band_gap_eV": 1.44, "magnetic_order": "antiferromagnetic"}, "notes_on_the_results": {"notes": ["The remaining notes are on the crystal's structure and ground state.", "In its magnetic order, a distortion strains the crystal by up to 0.4%, which is averaged out in the structure that is given."]}, "run_times": {"this_property": ["HSE06 single point with band energies (12 atoms, 32 k-points, bands at 3 k-points, spin-polarised): 28 s on 16 vCPUs (AMD EPYC)."]}}